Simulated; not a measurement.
{"material": "amorphous B₀.₆Si₀.₄O₁.₂₄N₀.₃₁ on 4H-SiC", "family": "amorphous insulators on GaN and silicon carbide", "design": {"channel": "4H-SiC", "host": "B", "guest": "Si", "share": 0.4, "nitrogen": 0.2}, "what": "one cell of amorphous B₀.₆Si₀.₄O₁.₂₄N₀.₃₁", "formula": "B30N16O61Si20", "method": "Quenched from the melt with the learned potential PET-MAD, which also gave the vibrations, and relaxed with its cell in r²SCAN (our DFT code). The gap with vibrations is from one snapshot, so its difference from the gap at rest is noisy. A gap is at Γ. It passes over one filled level for every 20 anions, and up to as many empty ones that are spread over fewer than ten atoms. The optical permittivity is from r²SCAN in VASP.", "check_against_measurements": {"summary": "Barriers for holes were compared with 18 photoemission values from three groups, mostly of simple oxides on GaN. A change of insulator within one group's values was 0.63 eV off, against 1.03 eV for predicting no change, but among the metal oxides alone it was hardly better than predicting no change. Barriers for electrons failed the same check (1.6 eV off, no better than no change), and oxynitrides, the interface's own dipole and the other properties are unchecked.", "properties": {"barrier for holes": {"bar": "missed, with an error in a change of 0.63 eV, where 0.5 was allowed and predicting no change gives 1.03", "least_change_taken_as_resolved": "0.65 eV"}}, "failed": {"barrier for electrons": "an error in a change of 1.63 eV, against a bar of 0.50 and 1.60 for predicting no change"}}, "known_limit": "Against 12 measured cases on GaN and SiC, ten of this method's conduction edges were within about 0.8 eV, as often high as low. MgO's was about 3 eV too low, and that of an oxide of Al and Ti 1.5 eV too high. So a change in the barrier for electrons between insulators was no better than predicting none.", "caveats": ["By our own rule, a cell is partly crystallised if its cations' strongest Bragg peak is over half a perfect crystal's. Glassy ones have 0.15 to 0.4 of it, and some lie between.", "The hybrid's gaps of these glasses can miss those of real films by about 2 eV either way. Silica's is 9.9 eV against a measured 8.9 (Afanas'ev and Stesmans, 2000), and MgO's barriers on GaN are 2.3 eV for holes and 0.1 for electrons, against a measured 1.2 and 2.8 (Supardan and colleagues, 2019)."], "quench_ps": 13.8, "partly_crystallised": false, "density_g_cm3": 2.075, "optical_permittivity_zz": 2.412, "gap_ev": {"r2scan": 5.008, "hse06": 5.937, "dielectric_dependent_pbe0": 8.241, "dielectric_dependent_pbe0_with_vibrations": 7.649}, "cations": {"B": {"anions_around": 2.9, "median_bond_angstrom": 1.372}, "Si": {"anions_around": 4.0, "median_bond_angstrom": 1.626}}, "largest_force_left_ev_angstrom": 0.012, "structure_from_learned_potential": {"lattice_angstrom": [[11.87, 0.0, 0.0], [0.0, 11.87, 0.0], [0.0, 0.0, 11.87]], "sites_fractional": [["Si", 0.1779, 0.3417, 0.1185], ["O", 0.1652, 0.8096, 0.5377], ["N", 0.4828, 0.1451, 0.093], ["O", 0.641, 0.9108, 0.923], ["O", 0.3743, 0.761, 0.4827], ["O", 0.2454, 0.534, 0.4821], ["O", 0.6221, 0.9479, 0.7165], ["Si", 0.9149, 0.5719, 0.478], ["N", 0.8007, 0.8684, 0.7911], ["O", 0.5741, 0.3792, 0.4375], ["O", 0.4243, 0.6422, 0.2959], ["N", 0.2693, 0.1937, 0.3315], ["N", 0.3492, 0.3765, 0.4024], ["N", 0.3192, 0.4128, 0.8645], ["B", 0.0824, 0.7086, 0.1972], ["O", 0.1604, 0.6398, 0.2449], ["B", 0.3463, 0.0039, 0.7852], ["B", 0.3974, 0.6326, 0.1802], ["Si", 0.5738, 0.1936, 0.9842], ["Si", 0.4584, 0.6746, 0.4217], ["O", 0.6983, 0.2222, 0.0231], ["Si", 0.8855, 0.7642, 0.3143], ["Si", 0.1496, 0.1443, 0.2617], ["B", 0.7446, 0.8616, 0.9027], ["Si", 0.4393, 0.2829, 0.1049], ["Si", 0.7406, 0.7349, 0.0978], ["B", 0.2699, 0.3846, 0.7565], ["O", 0.4832, 0.8483, 0.2784], ["O", 0.4304, 0.9541, 0.848], ["B", 0.5187, 0.4671, 0.1722], ["B", 0.8414, 0.1221, 0.2385], ["B", 0.1432, 0.9379, 0.8466], ["O", 0.6969, 0.4797, 0.9448], ["O", 0.7056, 0.5373, 0.7383], ["Si", 0.6573, 0.2117, 0.762], ["Si", 0.4778, 0.3309, 0.356], ["B", 0.7585, 0.4964, 0.04], ["O", 0.6136, 0.1778, 0.6393], ["O", 0.4645, 0.9419, 0.0852], ["O", 0.8782, 0.8681, 0.4022], ["Si", 0.6288, 0.4686, 0.829], ["O", 0.6197, 0.3401, 0.7852], ["B", 0.5058, 0.961, 0.3001], ["N", 0.5838, 0.1273, 0.8583], ["Si", 0.0346, 0.357, 0.4859], ["O", 0.1618, 0.8665, 0.9359], ["B", 0.7307, 0.5396, 0.6266], ["N", 0.5029, 0.3626, 0.2142], ["O", 0.5221, 0.5624, 0.1311], ["N", 0.8133, 0.0506, 0.3247], ["Si", 0.0947, 0.7475, 0.953], ["B", 0.2529, 0.3048, 0.3847], ["O", 0.6098, 0.7684, 0.1072], ["B", 0.9899, 0.1345, 0.4478], ["B", 0.0617, 0.3505, 0.7201], ["N", 0.3929, 0.0309, 0.2601], ["O", 0.1454, 0.3356, 0.407], ["N", 0.0805, 0.4092, 0.6113], ["O", 0.1434, 0.3778, 0.9931], ["B", 0.8841, 0.2621, 0.8232], ["O", 0.9422, 0.0366, 0.4849], ["O", 0.0127, 0.766, 0.2668], ["B", 0.6483, 0.7685, 0.5219], ["B", 0.3895, 0.5141, 0.8438], ["O", 0.2539, 0.8919, 0.3459], ["O", 0.4728, 0.1957, 0.3515], ["O", 0.3376, 0.6088, 0.8025], ["O", 0.5049, 0.3164, 0.9902], ["B", 0.6007, 0.1047, 0.552], ["B", 0.559, 0.4805, 0.4939], ["O", 0.8974, 0.2716, 0.9373], ["O", 0.7902, 0.8016, 0.9891], ["O", 0.3199, 0.968, 0.5397], ["O", 0.1704, 0.6514, 0.8932], ["O", 0.0748, 0.7193, 0.0828], ["Si", 0.1924, 0.504, 0.6055], ["O", 0.9857, 0.7831, 0.6672], ["O", 0.4983, 0.0528, 0.5304], ["B", 0.3481, 0.485, 0.4577], ["O", 0.6483, 0.522, 0.5485], ["Si", 0.9449, 0.8407, 0.7845], ["O", 0.8106, 0.4064, 0.0902], ["O", 0.1523, 0.4477, 0.1989], ["Si", 0.2775, 0.8552, 0.4774], ["O", 0.1931, 0.0239, 0.2103], ["O", 0.9772, 0.7541, 0.8856], ["O", 0.5035, 0.5173, 0.8445], ["Si", 0.8221, 0.2721, 0.0544], ["O", 0.3934, 0.7299, 0.1155], ["B", 0.7144, 0.8754, 0.6993], ["O", 0.2327, 0.9959, 0.8011], ["N", 0.8662, 0.1922, 0.1601], ["B", 0.2249, 0.6317, 0.7941], ["O", 0.3084, 0.3028, 0.1139], ["O", 0.3164, 0.5485, 0.1574], ["B", 0.2032, 0.3785, 0.897], ["O", 0.8377, 0.5596, 0.5902], ["O", 0.0508, 0.1242, 0.3497], ["N", 0.1689, 0.6259, 0.6836], ["O", 0.0364, 0.9467, 0.8004], ["O", 0.0316, 0.6347, 0.512], ["N", 0.6041, 0.0102, 0.3147], ["O", 0.6896, 0.0911, 0.4818], ["O", 0.7673, 0.6015, 0.0874], ["O", 0.7997, 0.7793, 0.2114], ["B", 0.2108, 0.5473, 0.1994], ["B", 0.4486, 0.041, 0.139], ["O", 0.9771, 0.2337, 0.5023], ["B", 0.6944, 0.0503, 0.3717], ["B", 0.277, 0.9728, 0.2706], ["O", 0.3858, 0.0692, 0.6964], ["B", 0.3777, 0.1428, 0.3183], ["O", 0.949, 0.4476, 0.4295], ["N", 0.4542, 0.5424, 0.4835], ["N", 0.7091, 0.8093, 0.6007], ["Si", 0.4914, 0.8192, 0.144], ["O", 0.5879, 0.7232, 0.4421], ["O", 0.7927, 0.206, 0.7773], ["Si", 0.5656, 0.9854, 0.8358], ["N", 0.1611, 0.3402, 0.7888], ["Si", 0.087, 0.7184, 0.6042], ["B", 0.8816, 0.9822, 0.403], ["O", 0.2997, 0.4294, 0.656], ["O", 0.8562, 0.6477, 0.3809], ["B", 0.4034, 0.0306, 0.5898], ["O", 0.958, 0.3095, 0.7475], ["O", 0.113, 0.2319, 0.1649]]}, "structure_after_r2scan": {"lattice_angstrom": [[11.493, -0.023, 0.267], [-0.023, 11.646, 0.253], [0.267, 0.253, 12.482]], "sites_fractional": [["Si", 0.1912, 0.3368, 0.1076], ["O", 0.1623, 0.8227, 0.5616], ["N", 0.4828, 0.1499, 0.099], ["O", 0.6209, 0.9119, 0.9217], ["O", 0.3795, 0.761, 0.5279], ["O", 0.2485, 0.5242, 0.4776], ["O", 0.6049, 0.957, 0.724], ["Si", 0.9216, 0.5821, 0.459], ["N", 0.7809, 0.86, 0.7925], ["O", 0.5896, 0.375, 0.4294], ["O", 0.3877, 0.6875, 0.3392], ["N", 0.2799, 0.1867, 0.3302], ["N", 0.361, 0.3668, 0.4005], ["N", 0.3298, 0.4003, 0.8484], ["B", 0.0594, 0.6976, 0.1625], ["O", 0.1134, 0.6289, 0.2357], ["B", 0.3271, 0.0183, 0.7904], ["B", 0.3554, 0.6582, 0.2412], ["Si", 0.5766, 0.1914, 0.9862], ["Si", 0.4551, 0.6797, 0.4494], ["O", 0.7094, 0.192, 0.0167], ["Si", 0.8718, 0.7684, 0.2805], ["Si", 0.1606, 0.1367, 0.2637], ["B", 0.7281, 0.8631, 0.902], ["Si", 0.462, 0.2982, 0.1131], ["Si", 0.7265, 0.7316, 0.0874], ["B", 0.2772, 0.3776, 0.7478], ["O", 0.5264, 0.8437, 0.2593], ["O", 0.4064, 0.9624, 0.8527], ["B", 0.5586, 0.4819, 0.2142], ["B", 0.8329, 0.1406, 0.2368], ["B", 0.124, 0.9338, 0.838], ["O", 0.7039, 0.519, 0.9265], ["O", 0.7256, 0.5449, 0.7238], ["Si", 0.6658, 0.2107, 0.7733], ["Si", 0.495, 0.327, 0.3508], ["B", 0.7604, 0.5052, 0.0193], ["O", 0.6276, 0.1962, 0.6534], ["O", 0.4547, 0.9424, 0.0889], ["O", 0.875, 0.874, 0.3597], ["Si", 0.6471, 0.4792, 0.8195], ["O", 0.6566, 0.3438, 0.8017], ["B", 0.5269, 0.947, 0.3066], ["N", 0.5703, 0.1343, 0.8632], ["Si", 0.0385, 0.3507, 0.4857], ["O", 0.1491, 0.8536, 0.9171], ["B", 0.7302, 0.5388, 0.6153], ["N", 0.5269, 0.3681, 0.2166], ["O", 0.5804, 0.5817, 0.2314], ["N", 0.7991, 0.0725, 0.3245], ["Si", 0.0854, 0.7284, 0.9334], ["B", 0.2617, 0.2968, 0.382], ["O", 0.5867, 0.7471, 0.0773], ["B", 0.9836, 0.1335, 0.4356], ["B", 0.0654, 0.3351, 0.7153], ["N", 0.4092, 0.0225, 0.2647], ["O", 0.1517, 0.3315, 0.4051], ["N", 0.0854, 0.3918, 0.607], ["O", 0.1577, 0.355, 0.9845], ["B", 0.891, 0.2399, 0.8262], ["O", 0.9354, 0.0276, 0.4621], ["O", 0.9851, 0.7788, 0.1981], ["B", 0.6428, 0.7858, 0.5306], ["B", 0.3966, 0.5073, 0.824], ["O", 0.2773, 0.8953, 0.382], ["O", 0.4918, 0.1901, 0.3405], ["O", 0.3392, 0.6002, 0.7808], ["O", 0.5315, 0.3264, 0.9991], ["B", 0.6024, 0.1394, 0.564], ["B", 0.566, 0.4695, 0.4906], ["O", 0.9093, 0.2591, 0.9315], ["O", 0.7809, 0.8145, 0.989], ["O", 0.3289, 0.9775, 0.5653], ["O", 0.163, 0.639, 0.8666], ["O", 0.0838, 0.6833, 0.0561], ["Si", 0.1979, 0.4923, 0.5988], ["O", 0.9711, 0.765, 0.673], ["O", 0.4906, 0.1034, 0.5468], ["B", 0.3546, 0.4759, 0.4497], ["O", 0.6366, 0.4947, 0.5683], ["Si", 0.9274, 0.8247, 0.7828], ["O", 0.7987, 0.4014, 0.057], ["O", 0.141, 0.4411, 0.1763], ["Si", 0.287, 0.8638, 0.5101], ["O", 0.2, 0.0054, 0.238], ["O", 0.9598, 0.7354, 0.8812], ["O", 0.5135, 0.5184, 0.8247], ["Si", 0.8257, 0.2643, 0.0427], ["O", 0.3714, 0.7329, 0.154], ["B", 0.6981, 0.8812, 0.7045], ["O", 0.2089, 0.0102, 0.8002], ["N", 0.8717, 0.2054, 0.1562], ["B", 0.2224, 0.6203, 0.7729], ["O", 0.3304, 0.3378, 0.1155], ["O", 0.3019, 0.5537, 0.2275], ["B", 0.2106, 0.3632, 0.8864], ["O", 0.8248, 0.5765, 0.556], ["O", 0.0453, 0.1402, 0.3383], ["N", 0.1664, 0.6134, 0.6702], ["O", 0.0168, 0.9358, 0.7933], ["O", 0.0331, 0.6494, 0.5025], ["N", 0.6016, 0.9893, 0.3714], ["O", 0.6889, 0.1273, 0.4875], ["O", 0.7749, 0.6013, 0.0775], ["O", 0.7634, 0.7736, 0.2031], ["B", 0.1862, 0.54, 0.2117], ["B", 0.4475, 0.0404, 0.1446], ["O", 0.9727, 0.2261, 0.4977], ["B", 0.6848, 0.0652, 0.3951], ["B", 0.2916, 0.9649, 0.2945], ["O", 0.3753, 0.0907, 0.709], ["B", 0.3933, 0.1362, 0.3165], ["O", 0.9607, 0.4518, 0.4314], ["N", 0.4607, 0.5349, 0.4744], ["N", 0.7, 0.8269, 0.6059], ["Si", 0.4869, 0.8146, 0.1415], ["O", 0.5899, 0.7281, 0.4583], ["O", 0.799, 0.1746, 0.7948], ["Si", 0.5471, 0.9916, 0.8399], ["N", 0.1632, 0.3349, 0.7836], ["Si", 0.0801, 0.7145, 0.6044], ["B", 0.8734, 0.9869, 0.3799], ["O", 0.3093, 0.4212, 0.6488], ["O", 0.8734, 0.6504, 0.3547], ["B", 0.4003, 0.0574, 0.6073], ["O", 0.9597, 0.2884, 0.7434], ["O", 0.1442, 0.2136, 0.1552]]}, "run_times": ["r²SCAN and HSE06 on the channel's crystal in our DFT code (8 atoms): 8 s on 16 vCPUs (Intel Xeon).", "melt, quench and vibrations of the glass with PET-MAD, 6 runs (127 atoms): 1,060 to 2,580 s each on 4 vCPUs (AMD EPYC, Intel Xeon).", "r²SCAN relaxation of the glass in our DFT code, 6 runs (127 atoms): 140 to 562 s each on 16 vCPUs (AMD EPYC, Intel Xeon).", "levels of the glass in our DFT code, once with HSE06 and twice with dielectric-dependent PBE0, 6 runs (127 atoms): 195 to 533 s each on 16 vCPUs (AMD EPYC, Intel Xeon).", "melt and quench of the insulator on the channel with PET-MAD, 10 runs (301 atoms): 1,442 to 1,920 s each on 16 vCPUs (AMD EPYC).", "r²SCAN relaxation of the stack in our DFT code, 10 runs (397 atoms): 158 to 497 s each on 16 vCPUs (AMD EPYC, Intel Xeon)."]}